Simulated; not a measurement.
{"formula": "TaRu3", "space_group": "Imm2", "property": "optical response and colour of a metal", "method": {"name": "r²SCAN", "program": "dft", "known_error": "In our tests on 21 metals, its reflectance near 633 nm missed the measured one by 4 percentage points in the median, but by 19 to 28 in copper, TiN and AuAl₂, and in an earlier test by 38 in VN."}, "notes": ["The spectrum is that of independent particles, without local fields or spin–orbit coupling. The free electrons' damping isn't calculated, but taken as 0.1 eV. The transitions between bands are smeared by 0.1 eV, and their lifetimes, which would smooth peaks and dips, are left out.", "A reflectance is a flat surface's at normal incidence, and the colour is that of its mirror reflection in daylight. They and ε are means over polarisations. The film is free-standing and has that mean ε, and the sunlight is AM1.5G. The sphere is far smaller than the wavelength, and a value for a range is a mean over photon energy.", "The lowest plasmon is taken as the first energy at which ε₁ rises through zero with an ε₂ under 2, or under 5 if that zero is sharp. The strongest peak of energy loss can lie far higher. Over 8 eV ε₁ often grazes zero, so the plasmon can be many eV wide, and another zero could have counted. Its energy hasn't been tested against measurement."], "caution": "The crystal's structure or ground state is in some doubt; see the notes after the results.", "structure": {"cell": {"a": 2.786, "b": 8.773, "c": 4.751}, "sites": [["Ta", "2a", 0, 0, 0], ["Ru", "2b", 0, 0.5, 0.0051], ["Ru", "4d", 0, 0.2473, 0.6739]], "relaxed_in": "r²SCAN", "starting_structure": "a calculated one from the Alexandria database"}, "values": {"unscreened_plasma_energy_of_free_electrons_eV": 5.87, "least_unscreened_plasma_energy_over_polarisations_eV": 4.4, "polarisation_of_plasmon_and_onset": "along a", "lowest_plasmon_eV": 10.88, "interband_onset_eV": null, "reflectance_percent": {"450 nm": 69, "550 nm": 66, "633 nm": 66, "650 nm": 66}, "permittivity_at_633_nm": {"ε1": -0.34, "ε2": 44}, "interband_ε2": {"0.5 eV": 66, "0.75 eV": 58, "1 eV": 58, "1.25 eV": 54, "1.5 eV": 50, "2 eV": 43, "3 eV": 25, "5 eV": 15}, "plasmonic_quality_−ε1/ε2_at_633_nm": 0.01, "colour_CIELAB": {"L*": 85, "a*": 0, "b*": -2, "C*": 2}, "sunlight_absorbed_by_an_opaque_piece_percent": 32, "daylight_through_a_10_nm_film_percent": 9, "width_of_hyperbolic_range_eV": 0.0, "absorption_of_a_small_sphere_in_water_um2_per_um3": {"400 to 700 nm": 7.2, "700 to 1350 nm": 2.7}, "mean_interband_ε2_from_800_to_2500_nm": 56}, "ground_state": {"method": "r²SCAN", "program": "dft", "energy_above_hull_meV_per_atom": 103, "magnetic_order": "none"}, "notes_on_the_results": {"notes": ["The free electrons' plasma energy is 5.87 eV (7.2 along a, 4.4 along b and 5.7 along c). The plasmon is given for light polarised along a, where the crystal conducts best. That polarisation's ε₁ first rises through zero at 1.31 eV, but with an ε₂ of 50 that is too damped to count as a plasmon. The lowest zero that is sharp, or has little loss, is the plasmon at 10.88 eV.", "For light polarised along a, the ε₂ of the transitions between bands is already over 1 at 0.3 eV, the lowest energy that is looked at, so no onset is given. A clear window, in which it stays under 1 just above the plasmon, is looked for only where the plasmon lies under 5 eV.", "At 633 nm, by axis, ε is −5.1 + 45i along a, −1.4 + 45i along b and 5.5 + 42i along c. Depending on the polarisation, it reflects 68% along a, 66% along b and 63% along c, a contrast of 4 points by the unrounded values.", "The absorption of a small sphere of it in water has no strong, clear peak between 0.5 and 5 eV, but rises to 35 μm² per μm³ by 5 eV. The sphere's plasmon needs ε₁ near −3.5 and a small ε₂.", "From 1.51 eV to 2.32 eV, ε₁ is negative for one polarisation and positive for another, and that is the widest of several such stretches. But to count as hyperbolic it has to be larger in size than ε₂ in both, and no such range is 0.05 eV wide. Within that stretch it comes nearest at 1.98 eV, where ε is −5.5 + 45i along a, −1.6 + 45i along b and 5.2 + 42i along c.", "The remaining notes are on the crystal's structure and ground state.", "Another structure of this formula, one from the Materials Project in space group Pm-3m, lies 38 meV per atom below the crystal."]}, "run_times": {"this_property": ["r²SCAN single point with independent-particle optics (4 atoms, 1,080 k-points, 39 empty bands): 14 min on 4 vCPUs (AMD EPYC)."]}}